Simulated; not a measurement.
{"formula": "Ga7S10", "space_group": "R32", "property": "vacancy", "of": {"defect": "Ga vacancy", "charge": 0}, "method": {"name": "r²SCAN supercell, relaxed in a fixed cell", "program": "dft", "known_error": "In 25 pure metals the vacancy's energy was 0.3 eV from the measured one on average and up to 1.1 eV off, and five vacancies other than O's in compounds with a gap were 0.2 to 1.1 eV too low; no alloy or metallic compound was checked, and of magnetic compounds only two oxides, whose O vacancies were 0.3 and 0.9 eV too high."}, "notes": ["Only the neutral defect was calculated, though in a crystal with a gap a charged one may cost less.", "An element's sites are numbered in the order in which the structure lists them.", "The remaining notes are on the crystal's structure and ground state.", "The gap in r²SCAN is typically 20 to 30% too narrow, by our tests."], "structure": {"cell": {"a": 12.852, "c": 16.15}, "sites": [["Ga", "6c", 0, 0, 0.0759], ["Ga", "18f", 0.0073, 0.4177, 0.7498], ["Ga", "18f", 0.0781, 0.1937, 0.2732], ["S", "6c", 0, 0, 0.3257], ["S", "9d", 0.5796, 0, 0], ["S", "9e", 0.1835, 0, 0.5], ["S", "18f", 0.0322, 0.4632, 0.3889], ["S", "18f", 0.0638, 0.8754, 0.1338]], "relaxed_in": "r²SCAN", "starting_structure": "a guess, made by putting other elements into another crystal's structure, and relaxing or resizing it with learned potentials"}, "values": {"formation_energy_with_its_atom_put_in_its_element_eV": null, "element_as": null, "change_of_net_moment_muB": null}, "ground_state": {"method": "r²SCAN", "program": "dft", "energy_above_hull_meV_per_atom": 5, "magnetic_order": "none"}, "notes_on_the_results": {"notes": ["Its energy isn't settled. Of the 41 atoms over 5.5 Å away, it moves 1 by more than the 0.5 Å that is allowed. The largest such move is S's 0.76 Å, so the supercell may be too small for it, or the crystal unstable. In a supercell of 68 atoms that repeats every 12.9 Å, the calculation gave 3.53 eV for the vacancy on Ga1, against α-Ga (space group Cmce). The cell's net moment changed by 1.00 μB. A lone vacancy's energy in this crystal may be very different, so nothing here counts as a value. A learned potential (PET-OMat) gave DFT its first guess. Ten further starting structures for DFT, on two of the sites, had a new bond between two of the vacancy's anions, or one anion moved into the empty site. Those gave no clearly lower form."]}, "run_times": {"this_property": ["The learned potential PET-OMat, relaxations of a supercell with a vacancy (67 atoms, 3 defect positions): 1.9 min on 16 vCPUs (AMD EPYC).", "r²SCAN relaxation in a fixed cell, 33 runs (4 k-points): from 19 s (67 atoms, 7 steps) to 99 s (67 atoms, spin-polarised, 11 steps) on 16 vCPUs (AMD EPYC), summing to 27 min.", "r²SCAN single point, 37 runs (67 atoms, spin-polarised): from 15 s (4 k-points) to 80 s (16 k-points) on 16 vCPUs (AMD EPYC), summing to 20 min.", "r²SCAN single point, 2 runs (34 atoms): 18 s (2×2×2 k-mesh) and 34 s (32 k-points) on 4 vCPUs (AMD EPYC).", "Together these used 13 vCPU-hours.", "Its runs, timed or not, include those on the perfect crystal, but not any shared ones behind its element's energy."]}}